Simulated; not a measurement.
{"formula": "Ag2Mn2GeS6", "space_group": "C2/m", "property": "magnetic ordering temperature, exchange couplings and magnons", "method": {"name": "r²SCAN linear response, with a classical Monte Carlo", "program": "The DFT code and UppASD 6.0.2"}, "notes": ["These values belong to the calculated collinear order, which may well not be the real one, and another order would have others.", "The spins are turned slightly, with all the electrons free to relax, and the energy is mapped on E = −Σ J e·e over pairs of unit vectors, so a positive J favours parallel spins.", "The model leaves out anisotropy, which can hold a collinear order against a small gain.", "The Curie–Weiss temperature is much rougher than an ordering temperature, and can have the wrong sign where couplings compete.", "A coupling's neighbours are the number of such pairs that an atom of its first site has, on average.", "With the same couplings, quantum spins S would have mean-field and Curie–Weiss temperatures (S + 1)/S times as large as these classical ones.", "The remaining notes are on the crystal's structure and ground state.", "r²SCAN can choose the wrong magnetic order, or give one to a crystal that really has none."], "caution": "Some of these results are doubtful; see the notes after them.", "structure": {"cell": {"a": 6.373, "b": 10.261, "c": 6.699, "beta": 101.33}, "sites": [["Ag", "4g", 0, 0.1573, 0], ["Mn", "4h", 0, 0.3362, 0.5], ["Ge", "2c", 0, 0, 0.5], ["S", "4i", 0.7068, 0, 0.6958], ["S", "8j", -0.184, 0.1676, 0.2897]], "relaxed_in": "r²SCAN", "starting_structure": "a calculated one from the Alexandria database"}, "values": {"neel_temperature_K": null, "mean_field_temperature_K": null, "curie_weiss_temperature_K": -31, "model_keeps_the_order": false, "magnon_bandwidth_meV": null, "mean_spins_with_what_they_induce_μB": {"Mn": 3.93}, "chief_couplings": [{"pair": "Mn–Mn", "distance_Å": 3.36, "neighbours": 1, "spins": "opposed", "J_meV": -14.7}, {"pair": "Mn–Mn", "distance_Å": 3.64, "neighbours": 2, "spins": "half opposed", "J_meV": -7.0}, {"pair": "Mn–Mn", "distance_Å": 6.04, "neighbours": 4, "spins": "half opposed", "J_meV": -0.4}, {"pair": "Mn–Mn", "distance_Å": 6.37, "neighbours": 2, "spins": "opposed", "J_meV": -0.6}, {"pair": "Mn–Mn", "distance_Å": 6.9, "neighbours": 1, "spins": "parallel", "J_meV": -1.3}, {"pair": "Mn–Mn", "distance_Å": 7.2, "neighbours": 2, "spins": "parallel", "J_meV": 11.7}, {"pair": "Mn–Mn", "distance_Å": 7.5, "neighbours": 2, "spins": "parallel", "J_meV": 1.8}]}, "ground_state": {"method": "r²SCAN", "program": "dft", "energy_above_hull_meV_per_atom": 61, "magnetic_order": "antiferromagnetic"}, "notes_on_the_results": {"notes": ["In this calculation it is an insulator, with a gap of 0.37 eV. That is judged on a k-mesh, between whose points so narrow a gap may close.", "All of one atom's couplings add up to: Mn +43.7 meV. In such a sum each counts as positive where it favours this order. The model fades them out between 7 and 14 Å, and each sum is of the faded ones, though the chief couplings are given whole. In the model, parallel spins lie 26 meV per spin above this order, with the structure held.", "Cooled in UppASD, the model ends in a spiral or canted state, 0.78 meV per spin below this order. That gain is 3.5% of the cooled state's energy. In that state the Mn–Mn pairs at 3.64 Å that are parallel in this order have a mean cosine of −0.25, and the Mn–Mn pairs at 3.64 Å that are opposed in this order have a mean cosine of −0.01.", "In a classical Monte Carlo (UppASD) the cooled state orders at 83 K, against 173 K in mean field. Since that state isn't the collinear order that was calculated, neither of its temperatures is given as a value. Couplings from small turns may not hold so far from the calculated order, so they suggest only that turning some spins would lower it.", "The response is on a k-mesh of 72 points, with a smearing of 0.05 eV.", "For Cr, Mn, Fe and Ni, r²SCAN's couplings are usually too strong (judging by Alaei et al., arXiv:2504.15764). Classical spins order too low, which partly hides that in the temperature.", "The remaining notes are on the crystal's structure and ground state.", "The crystal's relaxation moved far from the starting structure.", "Without a U, the gap in r²SCAN of a compound with moments on an open d shell can be several times too narrow."]}, "run_times": {"this_property": ["r²SCAN single point (22 atoms, 48 k-points, spin-polarised, light settings): 13 s on 16 vCPUs (AMD EPYC).", "r²SCAN single point with exchange couplings (22 atoms, 72 k-points, spin-polarised): 4.2 min on 16 vCPUs (Intel Xeon).", "UppASD, classical Heisenberg Monte Carlo temperature scan with the model's ground state (4 spins and 214 couplings per cell, supercells of some thousands of spins): 2.7 min on 2 vCPUs (AMD EPYC).", "Together these used 76 vCPU-minutes."]}}